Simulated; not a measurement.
{"formula": "PdAg2Au3", "space_group": "Fddd", "property": "Bader charges", "method": {"name": "r²SCAN, with Bader's analysis of the density", "program": "our DFT code", "known_error": "In our tests on over 100 crystals, our DFT code's and VASP's mean charges of an element differed by 0.01 e in the median, and by about 0.3 e at most, in perchlorates, where our DFT code's match a calculation with all the electrons."}, "notes": ["A Bader charge is not an oxidation state: in a salt it's usually smaller, and in an alloy it also counts how the atoms share the space.", "Our own script averages the atoms' charges, and gives any maximum of the density on a bond between two like atoms of a non-metal or metalloid to those atoms.", "Electrons between the atoms, as in an electride, count as an atom's unless the density has a maximum there.", "The values leave out spin–orbit coupling.", "The remaining notes are on the crystal's structure and ground state.", "The crystal's relaxation began in space group C2/c with 12 atoms in the primitive cell, and ended within 0.03 Å of the higher symmetry of space group Fddd."], "values": {"mean_charges_e": {"Pd": -0.06, "Ag": 0.23, "Au": -0.13}, "mean_basin_volumes_Å3": {"Pd": 16.4, "Ag": 15.4, "Au": 18.1}}, "structure": {"origin_choice": 2, "cell": {"a": 5.764, "b": 8.17, "c": 17.276}, "sites": [["Pd", "8a", 0.125, 0.125, 0.125], ["Ag", "16g", 0.125, 0.125, 0.2919], ["Au", "8b", 0.125, 0.125, 0.625], ["Au", "16g", 0.125, 0.125, 0.4577]], "relaxed_in": "r²SCAN", "starting_structure": "a calculated one from the Alexandria database"}, "ground_state": {"method": "r²SCAN", "program": "our DFT code", "energy_above_hull_meV_per_atom": 15, "magnetic_order": "none"}, "notes_on_the_results": {"notes": ["The remaining notes are on the crystal's structure and ground state.", "Another structure of this formula, one from Alexandria in space group P2_1/m, lies 12 meV per atom below the crystal."]}, "run_times": {"this_property": ["Our DFT code, r²SCAN single point with Bader charges (12 atoms, 432 k-points): 36 s on 16 vCPUs (Intel Xeon)."]}}